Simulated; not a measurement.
{"film": "amorphous In–Ga–Zn oxide (In:Ga:Zn = 1:1:4)", "defect": "one added Cl", "series": "Added Cl atoms in amorphous In–Ga–Zn oxide (In:Ga:Zn = 1:1:4), from site to site", "method": "Plane-wave PAW DFT in our DFT code, at the one k-point (¼, ¼, ¼) and at the film's own fixed lattice. r²SCAN found the structures, with the middle of a smooth cutoff at 330 eV in the searches and then at 540 eV. HSE06, DD-PBE0 and HISS are single points at those structures, at 510 eV. DD-PBE0 has 1/ε∞ = 0.272 of exact exchange, by the film's calculated ε∞, and HISS is a double range-separated hybrid. An even number of electrons was relaxed without spin, and then tested for a lower magnetic state in r²SCAN, but not in the hybrids. \"HSE06, relaxed\" is no single point, but has each structure converged again in HSE06. At each charge DFT relaxed starting structures about the site. Where a first round of those gave a form of the wanted sort, with an even number of electrons, a learned potential proposed more. The lowest form of that sort was taken, which needn't be the lowest in the cell. Where hops were searched, it then settled, step by step, into any lower minimum that it reaches with its charge kept, either over less than 0.2 eV or, if that minimum is no hop away, by a way no higher than its lowest hop. The film wasn't annealed about it. Only the ion Cl⁻ was searched, between the film's atoms or in the place of an O that it pushes out. The first starts lay within about 3.5 Å of the chosen O, and were followed wherever they relaxed to. A formation energy has the Fermi level at the same method's conduction edge, counts Cl from ½Cl₂ at rest, and has Kumagai and Oba's correction for a charge's images. The edges are from a 2×2×2 mesh through Γ. Electrons that spread over more than a quarter of the atoms are the band's, and give no value. Atoms' charges and spins, lengths and harmonic wavenumbers are r²SCAN's, the last with all but the defect's own atoms held. A free energy adds the ideal gases, those atoms' modes and an O₂'s spin states, less the chosen O's three modes for each O of the film that those atoms include or replace, and no other change in the film's vibrations or edges. To see whether the glass itself had relaxed, each of r²SCAN's forms was undone and relaxed, which can miss a gain. A form one hop away wasn't, and may include one. It's the end of a hop that was recorded, and others may end lower. In, Ga and Zn count as bonded to O, F or N within 2.65, 2.35 and 2.5 Å, and to Cl within 0.35 more. Two anions are bonded within 2.1 Å, or 2.3 with Cl. A metal's count of O leaves out an added O₂. Its bond to O is broken or made if it passes that length by 0.15 Å on both sides. Coordinates are in Å from the middle of the defect's anions, or from the O that has most of a lone hole, as are a form's distances to the chosen site and to other forms. The film's change leaves out any atom that is added or taken out, with its bonds.", "film's_making": "The film is modelled by 6 cubic, periodic and stoichiometric cells of 156 atoms, with no surface and no hydrogen of their own. A learned potential cooled each from a melt, at 10 K/ps from 1,900 to 700 K, at no pressure. 2 more of this film's cells were dropped for beginning to crystallise. r²SCAN relaxed the cells to zero pressure, though a cube keeps a shear stress of about 1 GPa, and aged them: it put a vacancy (neutral, and +2) or a proton at each O, or a hydride beside each metal atom, relaxed, undid that and relaxed again, and kept any form that was over 0.04 eV lower with no O–O or metal–metal bond. A wider search can still find lower ones. A sputtered or ALD film isn't made so, and its structure may differ.", "known_errors": "At 30 sites of ten such defects in three compositions, r²SCAN's search was repeated with up to twice the starts and other random shakes. Of their 55 forms, 51 kept their energy within 0.05 eV. The other four differed by 0.3 to 0.5 eV (20 to 35% of r²SCAN's mean gap), two each way, so a search can miss a lower form. In cells four times as large, relaxed again in r²SCAN at the lower cutoff and with no new search, 55 formation energies moved by 0.13 eV, and 39 levels by 0.12 (root mean squares; both about 9% of that gap). Those of charged added O, of two holes and of two trapped electrons moved by up to 0.5. At the same structures, 16 r²SCAN levels differed in VASP by 0.04 eV, and 47 formation energies by 0.08 (root mean squares; 3 and 6% of that gap).", "lab_check": "No energy or level of this defect in an amorphous film was compared with a measurement, so those and their trends with composition are unchecked. In crystals, the enthalpies of making ZnCl₂, GaCl₃ and InCl₃ from their metals' oxides and Cl₂, with O₂ given off, were compared with measured ones, at 298 K and with r²SCAN's harmonic modes. HSE06's were 0.06 eV off for each Cl (a root mean square; 25% of these small enthalpies), within our bar of 0.2 eV, r²SCAN's 28%, DD-PBE0's 24% and HISS's 9%. HSE06's changes between metals were off by 12% of the measured changes, within our bar of 50%. None has dispersion, which would lower these open crystals, so errors may cancel there. HSE06's gap of amorphous InGaZnO₄ is 21% under measured ones, and DD-PBE0's and HISS's are 8 to 9% over.", "cell": {"atoms": "In12 Ga12 Zn48 O84", "side_Å": 12.49, "film's_density_g/cm³": 5.7}, "site": "cell 1, site 83, an O that was chosen at random, apart from its cell's others", "cell's_gap_eV": {"r²SCAN": 1.2, "HSE06": 2.38, "DD-PBE0": 3.29, "HISS": 3.28, "HSE06, relaxed": 2.43}, "calculated_static_permittivity_in_the_correction": 12.2, "charges": [{"charge": "−1", "starting_structures": "45", "it_is": "a chloride ion", "its_anions": [{"atom": "Cl", "its_metals_(and_how_many_O_each_has)": "Zn at 2.32 Å (4 O), Zn at 2.67 Å (4 O)", "Bader_charge_e": -0.69}], "from_the_chosen_site_Å": 5.87, "film's_change": {"furthest_move": "O by 0.55 Å", "move_over_0.5_Å": "1 O"}, "atoms_within_3.5_Å_xyz": "Cl 0.00 0.00 0.00; Zn -1.41 1.58 0.95; Zn 0.97 -0.33 2.46; O -0.58 0.72 2.84; O 1.96 -1.13 -2.03; In 0.20 -2.23 -2.06; Zn 2.08 0.80 -2.15; O -0.35 -3.16 -0.35; O 0.65 2.07 -2.38; Zn -1.42 1.59 -2.44; O -2.06 2.44 -0.76; O -3.08 -1.50 -0.22; O 1.58 -2.19 2.12; O 1.16 3.14 0.98", "its_own_atoms'_wavenumbers_cm⁻¹": [244, 146, 108], "formation_energy_eV": {"r²SCAN": -1.5, "HSE06": -1.38, "DD-PBE0": -1.81, "HISS": -1.92, "HSE06, relaxed": -1.4}, "of_which_the_images'_correction_in_r²SCAN_eV": 0.12, "to_add_for_a_free_energy_eV": {"against": "1 bar of Cl₂", "100 °C": 0.32}}], "notes": ["At charge −1, this is the form into which it settled while its hops were searched, 0.02 eV under the first search's lowest in r²SCAN."], "note_on_the_runs": "A run of rough relaxations has up to four, with the time of all and the steps of the longest.", "run_times": ["rough r²SCAN relaxations of a search, in our DFT code, 14 runs (156 to 157 atoms): 61 to 2,118 s each on 4 vCPUs (AMD EPYC, Intel Xeon).", "relaxations with a learned potential, and not DFT (157 atoms): 4 s on one shared H100.", "r²SCAN relaxation and single point, in our DFT code, 3 runs (156 to 157 atoms): 246 to 497 s each on 8 vCPUs (Intel Xeon).", "single points in HSE06, DD-PBE0, HISS, with the search for lower states, in our DFT code (157 atoms): 40 s on one H100.", "HSE06 relaxation and single point, in our DFT code (157 atoms): 25 s on one H100.", "r²SCAN force constants by finite differences, in our DFT code, 3 runs (156 to 157 atoms): 163 to 240 s each on 8 vCPUs (AMD EPYC).", "the molecule Cl₂ in each method, with its modes, in our DFT code (2 atoms): 453 s on 8 vCPUs (Intel Xeon).", "single points in HSE06, DD-PBE0, HISS, with the search for lower states, in our DFT code (157 atoms): 815 s on 16 vCPUs (AMD EPYC).", "HSE06 relaxation and single point, in our DFT code (157 atoms): 796 s on 16 vCPUs (Intel Xeon).", "rough r²SCAN relaxations of a search, in our DFT code (156 atoms): 11 s on one H200.", "r²SCAN relaxation and single point, in our DFT code (156 atoms): 15 s on one H200.", "single points in HSE06, DD-PBE0, HISS, with the search for lower states, in our DFT code (156 atoms): 35 s on one H200.", "HSE06 relaxation and single point, in our DFT code (156 atoms): 19 s on one H200.", "single points in r²SCAN, HSE06, DD-PBE0, HISS, with the search for lower states, in our DFT code (156 atoms): 98 s on one H200.", "single points in HSE06, with the search for lower states, in our DFT code (156 atoms): 32 s on one H200."]}